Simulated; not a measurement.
{"series": "A molecule parts over two of the surface's atoms (the etchant: HBr; the proton's relay: none; the atoms to which its halves are drawn: a cation and NH₂)", "what_changes": "the surface and its site", "about": "These values are gathered from the members' own records, and the series may have further members that aren't given here. A pair of members is compared in the methods that have both. The methods disagree on it if two put it in opposite orders, each by more than any stated margin, and it's otherwise too close to tell if one is within that margin. Signs are counted likewise. A percentage is null where the mean size is within the margin. Agreement between methods doesn't show that they're right.", "quantities": [{"quantity": "the reaction energy, in eV", "methods_and_checks": ["Plane-wave PAW DFT on slabs in the DFT code, with no zero-point terms. A learned potential proposed the structures, r²SCAN+rVV10 converged them, and any other method is a single point on those. This sort of step hasn't been checked against measurements. Where 17 saddles from the same search were set against experiments, mostly for small molecules on silicon and metals, r²SCAN+rVV10's energy from the gas was off by 0.38 eV on average (70% of their mean size), and too low in 16. RPBE has no dispersion term, so can put a state that dispersion binds, as it does a large adsorbed molecule, far too high. The methods' agreement is therefore also counted without it."], "members": [{"member": "AlN(0001), with NH₂ on three in four of the top Al atoms and NH₃ on the rest; Al and NH₂", "note": "Its own record lists a doubt. Its path frees another of the surface's groups than the named one. Its path starts after some of the surface's atoms have changed their bonds, whose barrier wasn't calculated. It's to the lowest product found.", "r²SCAN+rVV10": -0.93, "HSE06-D3(BJ)": -1.07, "rev-vdW-DF2": -0.86, "RPBE": -0.77, "ωB97M-V": -0.97}, {"member": "GaN(0001), with NH₂ on three in four of the top Ga atoms and NH₃ on the rest; Ga and NH₂", "note": "Its own record lists a doubt. In its adsorbed complex a proton is shared or has passed to a base. Its path frees another of the surface's groups than the named one. It's to the lowest product found.", "r²SCAN+rVV10": -1.29, "HSE06-D3(BJ)": -1.42, "rev-vdW-DF2": -1.23, "RPBE": -1.13, "ωB97M-V": -1.29}, {"member": "aminated monoclinic HfO₂(001), with 3.8 bridging NH₂ and 3.8 bridging OH per nm²; Hf and NH₂", "note": "It's to the lowest product found. The path's own is -0.26 eV in r²SCAN+rVV10. r²SCAN+rVV10 chose that product, and in RPBE the record's other one is lower.", "r²SCAN+rVV10": -0.53, "HSE06-D3(BJ)": -0.65, "rev-vdW-DF2": -0.47, "RPBE": -0.5, "ωB97M-V": -0.53}], "agreement": {"margin": 0.03, "all methods but RPBE": {"on_each_member's_sign": {"agree": 3, "disagree": 0}, "on_each_pair's_order": {"agree": 3, "disagree": 0}}, "all methods": {"on_each_member's_sign": {"agree": 3, "disagree": 0}, "on_each_pair's_order": {"agree": 3, "disagree": 0}}, "HSE06-D3(BJ) against r²SCAN+rVV10": {"on_each_member's_sign": {"agree": 3, "disagree": 0}, "on_each_pair's_order": {"agree": 3, "disagree": 0}, "mean_difference": -0.13, "mean_absolute_difference_as_percent_of_the_mean_size": 14.2, "mean_absolute_difference_in_changes_between_members_as_percent_of_their_mean_size": 2.6}, "rev-vdW-DF2 against r²SCAN+rVV10": {"on_each_member's_sign": {"agree": 3, "disagree": 0}, "on_each_pair's_order": {"agree": 3, "disagree": 0}, "mean_difference": 0.0633, "mean_absolute_difference_as_percent_of_the_mean_size": 6.9, "mean_absolute_difference_in_changes_between_members_as_percent_of_their_mean_size": 1.3}, "ωB97M-V against r²SCAN+rVV10": {"on_each_member's_sign": {"agree": 3, "disagree": 0}, "on_each_pair's_order": {"agree": 3, "disagree": 0}, "mean_difference": -0.0133, "mean_absolute_difference_as_percent_of_the_mean_size": 1.5, "mean_absolute_difference_in_changes_between_members_as_percent_of_their_mean_size": 5.3}, "RPBE against r²SCAN+rVV10": {"on_each_member's_sign": {"agree": 3, "disagree": 0}, "on_each_pair's_order": {"agree": 3, "disagree": 0}, "mean_difference": 0.117, "mean_absolute_difference_as_percent_of_the_mean_size": 12.7, "mean_absolute_difference_in_changes_between_members_as_percent_of_their_mean_size": 17.1}}}]}